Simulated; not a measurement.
{"formula": "ScAl7N8", "space_group": "Cm", "property": "band gap under pressure", "method": {"name": "r²SCAN, from cells of slightly less and more volume with the shape and atoms relaxed, at 0 K", "program": "dft", "known_error": "In our tests of r²SCAN on nine mostly stiff crystals without moments, the gap's dE/d ln V was on average 1.0 eV from the measured one and its dE/dP 7 meV per GPa, though a soft crystal's error per GPa can be many times that."}, "notes": ["The remaining notes are on the crystal's structure and ground state.", "The gap in r²SCAN is typically 20 to 30% too narrow, by our tests."], "structure": {"cell": {"a": 10.037, "b": 6.321, "c": 7.426, "beta": 132.42}, "sites": [["Sc", "2a", 0, 0, 0], ["Al", "2a", 0.0914, 0, 0.6677], ["Al", "2a", 0.5068, 0, 0.0055], ["Al", "2a", 0.5827, 0, 0.6645], ["Al", "4b", 0.2544, 0.253, 0.5017], ["Al", "4b", 0.3413, 0.2476, 0.1728], ["N", "2a", 0.2063, 0, 1.0004], ["N", "2a", 0.2828, 0, 0.6683], ["N", "2a", 0.7004, 0, 0.0034], ["N", "2a", 0.762, 0, 0.6476], ["N", "4b", 0.0329, 0.2643, 0.1804], ["N", "4b", 0.4455, 0.2523, 0.5033]], "relaxed_in": "r²SCAN", "starting_structure": "an ordered model of a disordered alloy, made by putting other elements into a structure from the Materials Project or the Crystallography Open Database and relaxing it with the learned potential PET-OMat"}, "values": {"gap_slope_with_pressure_meV_per_GPa": 38.4, "gap_slope_with_log_volume_eV": -7.6, "least_direct_gap_slope_with_log_volume_eV": null, "hydrostatic_bulk_modulus_GPa": 198}, "ground_state": {"method": "r²SCAN", "program": "dft", "energy_above_hull_meV_per_atom": 84, "band_gap_eV": 4.65, "magnetic_order": "none"}, "notes_on_the_results": {"notes": ["With 2% less and more volume (steps of 0.02 in ln V), and the shape and atoms relaxed, the pressure changes by +4.11 and −3.82 GPa, which is a bulk modulus of 198 GPa. Each 1% of volume changes a by 0.40%, b by 0.30% and c by 0.35%, and the angles too.", "The r²SCAN gap changes by +152 meV when squeezed and by −152 meV when stretched, so dE/d ln V is −7.60 eV and dE/dP is 38.4 meV per GPa.", "The least direct gap is given no slope, since the cell folds the bands of a smaller one."]}, "run_times": {"this_property": ["r²SCAN relaxation in a fixed cell, 9 runs (16 atoms, 245 k-points): from 9 s (1 step) to 28 s (4 steps) on 16 vCPUs, summing to 2.3 min.", "r²SCAN single point with band energies, 2 runs (16 atoms, 63 k-points, bands at 65 k-points): 6 to 7 s each on 16 vCPUs.", "r²SCAN single point with band energies (16 atoms, 48 k-points, bands at 65 k-points): 13 s on 4 vCPUs (AMD EPYC).", "Together these used 41 vCPU-minutes."]}}